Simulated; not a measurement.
{"film": "Ni2Si", "face": "δ-Ni₂Si(100)", "precursor": "Ni(CO)4", "co_reactants": ["SiH3CH3"], "about": "A calculated cycle of thermal atomic layer deposition (ALD), in growth on one face of the film itself, so it says nothing of nucleation on another material. Its values are calculated, and use a measurement only where they say so. The precursor and the process may never have been tried, and volatility wasn't calculated. * marks an adsorbed species, (g) a gas and (s) a solid. Formulas show which atoms are joined, and no multiple bonds.", "caveat": "In rev-vdW-DF2's tests of this slab with Cl, CO and an adatom, a finer k-mesh than the energies' moved an energy of adsorption by up to 0.007 eV (0.5%), a wider cell (where the site was the same) by 0.009 eV (0.7%), and more held layers by 0.07 eV (5.0%), where the percentages are of those energies' mean size. The film is taken to be this form of the crystal, though it may grow in another, or be amorphous.", "series": ["Thermal ALD on δ-Ni₂Si(100) with SiH3CH3, in which the metal's precursor changes", "Thermal ALD on δ-Ni₂Si(100) from Ni(CO)4, in which the co-reactant changes", "Thermal ALD from Ni(CO)4 and SiH3CH3, in which the film or its face changes"], "conditions": "Ni(CO)4 at 10 Pa for 2 s, then SiH3CH3 at 100 Pa for 10 s, each followed by 5 s in vacuum.", "method": {"slab": "The slab was cut from the crystal at rev-vdW-DF2's lattice (a = 5.016, b = 3.715, c = 7.040 Å), and is 6.9 Å thick, with its lowest 44% of atoms held and Ni outermost. In rev-vdW-DF2 it had the lowest surface energy, by only 1 to 3%, of 57 endings of 9 low-index faces that aren't polar, each in its smallest cell, at chemical potentials midway between those of the film's equilibria with its two neighbouring solids.", "dft": "Plane-wave PAW DFT in our DFT code. Each adsorbed fragment and each step was calculated alone on a slab about 11 to 14 Å wide. Learned potentials proposed poses and paths, and rev-vdW-DF2 gave the structures and the adsorbates' harmonic vibrations. r²SCAN+rVV10, optB88-vdW and RPBE are single points on those. optB88-vdW is close kin to rev-vdW-DF2, so their agreement shows little. RPBE has no dispersion, and can leave a molecule unbound on those structures, which acts as a false barrier to its landing, so its kinetics means little for bulky precursors.", "network": "The steps were listed by rule: the loss of each ligand, the scissions of small fragments, chosen transfers of H and of ligands, and the ways to volatile products. A step outside that list may be faster. A metal complex or silane that any of our cycles doses is taken only in the pose in which it lands, even where a step makes it on the face. Some have a form that is lower by 0.2 to about 2 eV, so such a step can be far too slow. No step here joins C* to C2*, which can matter. ", "rates": "Harmonic transition-state theory, on the adsorbates' own modes less a saddle's lowest, with those under 50 cm⁻¹ raised to that, and ideal gases with their full entropy. There's no tunnelling, and equivalent paths count once. Diffusion and a molecule's landing in its adsorbed state are assumed to have no barrier. An atom joins or leaves a solid, with no barrier, as a bare adatom. On a flat face a lone one usually lies well above the solid, so the last ligand may leave more easily at a real step or island. A metal atom can also do so with one of the face's O, as at a kink, and in a further run with one halogen. Either can give etching, which may or may not be real. Where DFT's layers of a compound film's own elements, or of Al or Zn, gather into islands, atoms also pass straight between those and the solids, which can speed etching as well as growth, though a step's values are a lone adatom's. Other atoms first have to leave theirs.", "simulation": "Our own mean-field rate equations, with 15 sites a nm² and nothing fitted to measurements, ran from the clean face for up to 100 cycles. Residues can go on building up for thousands, so even a growth that isn't marked as still changing may later fall, or stop. By-products never return, one with a metal, Si or B but no C or H leaves no faster than its vapour pressure in that functional allows (where it isn't also a reactant, and the calculated solids and 100 Pa of O2 can make it up; RPBE's is often many powers of ten above the others', and can give false etching), and the face keeps its structure. In a cycle, residues stay on top and block the face, and a solid that their chemical potentials favour is only noted. The precursor was also run by itself, on the steps that all its cycles on this face share, and once more with its metal's carbides, nitrides, oxides and phosphides free to grow and one atomic layer of the film within reach. Any carbon of its own can also become graphite, with no barrier, in a third such run, and in no other. In those three its own O, and its N except on a nitride, are crowded as its other fragments are. No other solid has a surface of its own, so the model can miss the growth of an oxide that ends a real window. The cycles ended sooner only where they repeated exactly, or were very slow to integrate. Any others are marked as still changing if their deposit varied by over 5% plus 0.005 atoms a nm² in the last 30, unless they swing. A swing's mean can depend on the time steps. The metal and each calculated compound of the film's two elements can grow, with no barrier to nucleation or to mixing, though a bare metal atom reaches a compound only through its pure solid, and one atomic layer of the earlier film can react in each cycle, or in the whole of a reactant's run by itself. Many windows rest on that depth. Si or B that nothing takes up stays adsorbed, so its dose limits itself by assumption. Bare foreign adatoms that are under 1e-20 a site name no solid, unless the face also holds islands of them, or bare carbon chains.", "crowding": "A fragment's binding weakens as in DFT's layers of it, or of one with the same two or more atoms other than H, and steeply beyond the densest, which a small cell can make too sharp for a large ligand. Any other, and NH3, is raised by the layer's spreading pressure times its van der Waals footprint, and if it's volatile by at most its binding. Any attraction in DFT's layers is left out, unless single atoms gather into islands. A gas with a calculated vapour pressure counts as volatile above 1e-4 Pa, a sharp switch that can itself start or stop the growth. Only this cycle's own layers lend their curves, so another cycle on this face may crowd the same fragment differently. A molecule that may lie on top of the layer takes almost no room, so one that evaporates slowly can pile up past a layer. A metal complex's saddle is raised as its reactants are, and any other by the mean of its two sides. There are no hydrogen bonds between unlike species, so NH3 and H2O are hindered too much. In 5678 of our rev-vdW-DF2 calculations of a fragment or a saddle in a layer of another, made after this rule was chosen, the mean rise was 0.52 eV, and 0.80 eV by this rule, whose mean error was 0.50 eV (77% of the rises' mean size). 40% of those layers were of O, CO, Cl or F, and 75% on pure metals. A full layer can jam, since a step's products need their whole size in it, which can give a false lack of growth. Growth can be very sensitive to those sizes: making one residue 7% smaller cut one cycle's a hundredfold, and giving fragments that differ only in H their own sizes, in place of one, moved some onsets by over 200 K, in several functionals alike. The model also assumes that H crowds only H, that bare metal atoms crowd only each other, that a co-reactant's own O, N, halogen, Si, B, Al or Zn species crowd only each other (but for O beside a halide or oxide precursor), and that all the rest crowd each other. In DFT's layers those groups do crowd each other. The assumption stands in for a real layer's defects and for reactions on top of it, so the groups' amounts can add up to more than a real face holds. One further run has a single group."}, "checks_against_measurements": ["This model missed our pass mark against published processes (70% of each outcome right, and temperatures within 50 K, better than guessing their median and 75% in order). So did an earlier version, whose cases guided its changes. It ran at its own doses, on flat faces, and is fitted to no case, but wasn't built blind to any. Growth counted, self-limited or not, at any temperature that the paper tried, unless one foreign solid stayed favoured. The figures are rev-vdW-DF2's. Its new cases are too few for a pass. Of 6 processes that grew the metal, it grew it in 3, but all of those are just old cases with one more dose. In 6 that grew an oxide or a nitride, it grew no metal, but nothing else either. For 7 precursors, its temperatures of decomposition were a mean 219 K from the published ones (42% of the absolute temperature; +162 K with its sign), or 120 K (23%; +40 K) if their carbon can become graphite, against 85 K for guessing their median. Many of the published ones are only upper bounds, and one is disputed. On the old cases, which are no test of the changes, it grew the metal in 19 of the 24 that did (RPBE in 4, and rev-vdW-DF2 in 2 if every adsorbate crowds every other), and wrongly in 3 of the 11 that didn't. It was off by 78 K (16%; +58 K) in 18 lowest reported temperatures of growth, against 47 K for guessing, and by 267 K (50%; +255 K) in 8 of decomposition, or 126 K (24%; +37 K) with graphite, against 86 K. Temperatures outside 50 to 650 °C count as those ends, and without graphite 9 of the 15 precursors didn't decompose below 650 °C. Most of the processes that grew the metal burn the ligands of Ru, Rh or Ir, and none confirms the model's growth from a chloride, or of a silicide or an aluminide.", "Against the tabulated enthalpies of 26 whole reactions of 12 precursors (halides, carbonyls and RuO₄), for each molecule of precursor, the mean absolute error was 1.57 eV (47% of the mean size) in rev-vdW-DF2, 1.59 (47%) in r²SCAN+rVV10, 1.94 (57%) in optB88-vdW and 1.76 (52%) in RPBE. Every one was too far uphill in every method, so the methods' spread doesn't show this error. VASP repeated three of them in all but RPBE, and was a further 0.05 to 0.36 eV uphill (2% to 13% of the error). In rev-vdW-DF2, 93 differences between them of over 0.3 eV (5.1 on average) were 15% off, and 95% had the right sign. So rev-vdW-DF2 missed our pass mark (0.5 eV and 15%). For 3 that burn two precursors' ligands, the mean absolute error was 5.53 eV (8.9% of the mean size) in rev-vdW-DF2, 4.46 (7.1%) in r²SCAN+rVV10, 5.67 (9.1%) in optB88-vdW and 4.88 (7.8%) in RPBE. So rev-vdW-DF2 missed our pass mark (the same).", "Against 15 barriers of small molecules on Ru, Rh, Ir and NiAl, derived from measurements (three are those of functionals that match molecular beams, one of them RPBE), the mean absolute error was 0.41 eV (46% of the mean size) in rev-vdW-DF2, 0.50 (55%) in r²SCAN+rVV10, 0.35 (39%) in optB88-vdW and 0.16 (18%) in RPBE. On average rev-vdW-DF2 put the 7 from the gas 0.56 eV (77%) too low, the 5 splittings on the surface 0.29 eV (31%) too low and the 3 recombinations 0.28 eV (22%) too high. In rev-vdW-DF2, 29 differences between them of over 0.2 eV (0.87 on average) were 58% off, and 86% had the right sign. So rev-vdW-DF2 missed our pass mark (0.2 eV and 25%, with differences under 50% off and 85% right in sign). RPBE met it. Trends between faces are barely tested. No measured case had a halogen, a precursor or a large ligand, or was on Mo or a silicide.", "Against 9 binding energies of H, O and small molecules on Ru, Rh and Ir, derived from measurements, the mean absolute error was 0.33 eV (29% of the mean size) in rev-vdW-DF2, 0.49 (43%) in r²SCAN+rVV10, 0.33 (29%) in optB88-vdW and 0.29 (25%) in RPBE. In rev-vdW-DF2, all of them were too strong. RPBE's error is mostly that of NH₃ and two alkanes, which it binds too weakly or not at all. In rev-vdW-DF2, 7 differences between them of over 0.2 eV (0.61 on average) were 25% off, and 100% had the right sign. So rev-vdW-DF2 missed our pass mark (0.2 eV and 25%, with differences under 50% off and 85% right in sign). Trends between faces are barely tested. No measured case had a halogen, a precursor or a large ligand, or was on Mo or a compound."], "this_network": {"fragments": 45, "steps": {"with a saddle": 67, "with no saddle on their lowest proposed path": 1}, "layers": 14}, "how_steps_are_given": "Each functional's list is the reaction energy and the barrier (electronic, in eV), and log10 of the rate constant per second at 200, 300 and 400 °C. All are for the bare face, and count from reactants that lie apart, so crowding changes them. A rate is the constant times each reactant's coverage, and a landing's is for one site at its dose's pressure. The bonds and the prefactor are rev-vdW-DF2's, and the prefactor goes with the electronic barrier at 300 °C. The lists of fastest steps rank only scissions, chosen transfers and desorption, and not additions or most other reverse steps, which may be faster.", "cycle": {"simulation": "rev-vdW-DF2's at 50 °C", "outcome": "unlimited growth, off the film's composition", "its last cycle's balance for each Ni atom, to two figures, without traces but with side reactions, which an endless supply of gas can make huge": "Ni(CO)4(g) → 0.019 Ni2Si(s) + 0.95 Ni(s) + 4 CO(g)", "route": "One closed route along that cycle's net flows, for one unit of Ni. Others run beside it, so its net reaction needn't be the balance. On balance this route takes up no SiH3CH3.", "net": {"reaction": "Ni(CO)4(g) → Ni(s) + 4 CO(g)", "electronic energy, and free energy at 200, 300 and 400 °C with each gas at 1 bar, in eV": {"rev-vdW-DF2": [2.85, 0.69, 0.28, -0.12], "r²SCAN+rVV10": [2.96, 0.81, 0.4, 0.0], "optB88-vdW": [2.76, 0.6, 0.19, -0.21], "RPBE": [2.65, 0.5, 0.09, -0.31]}, "agreement": "The functionals agree on the sign at 300 °C, where they differ by up to 0.31 eV, or 129% of its mean size.", "by_other_methods": {"about": "Enthalpy at 298 K, partly from measurement. The gases and the solid's free atoms are in each method, in Gaussians, with rev-vdW-DF2's vibrations. The atoms condense by their elements' measured enthalpies of sublimation (CRC Handbook, 2000), and a compound forms from its elements in rev-vdW-DF2. It has no spin–orbit coupling, whose lowering of a heavy atom would put deposition further downhill. No rate or simulation uses it. Against the tabulated enthalpies of 12 reductions of gaseous halides and oxides by H₂, the mean absolute error was 0.46 eV (20% of the mean size) in ωB97M-V, 0.55 (23%) in ωB97M(2) and 0.35 (15%) in CCSD(T). So ωB97M-V missed our pass mark (0.5 eV and 15%). On the 26 reactions by which the slabs' methods were checked, the mean absolute error was 0.72 eV (21% of the mean size) in ωB97M-V, 0.85 (25%) in ωB97M(2) and 0.32 (9.4%) in CCSD(T). On the 3 that burn ligands, the mean absolute error was 1.68 eV (2.7% of the mean size) in ωB97M-V, 1.68 (2.7%) in ωB97M(2) and 0.32 (2.1%) in CCSD(T) (on the 1 that gave a value). No scored case had Rh or Ir. The double hybrid ωB97M(2) can break down on Ni and Co complexes: it gives 4.0 eV for Ni(CO)4 → Ni + 4 CO, over twice CCSD(T)'s 1.9. No scored case had Co.", "enthalpy_at_25_°C_eV": {"CCSD(T)": 1.86, "ωB97M-V": 0.74, "ωB97M(2)": 4.01}}}, "doses": [{"dose": "Ni(CO)4", "sum": "Ni(CO)4(g) → Ni(s) + 4 CO(g)", "steps": [{"step": "Ni(CO)4(g) → Ni(CO)4*", "rev-vdW-DF2": [-2.02, 0.0, 3.8, 3.7, 3.7], "r²SCAN+rVV10": [-2.21, 0.0, 3.8, 3.7, 3.7], "optB88-vdW": [-2.09, 0.0, 3.8, 3.7, 3.7], "RPBE": [-0.99, 0.0, 3.8, 3.7, 3.7]}, {"step": "Ni(CO)4* → Ni(CO)3* + CO*, with no saddle by assumption", "note": "Many starts of Ni(CO)4* fell apart as they relaxed on the learned potential PET-MAD, so the simulation lets it split and rejoin with no saddle, beside any path that has one. DFT didn't test that.", "reaction_energy_eV": {"rev-vdW-DF2": -1.9, "r²SCAN+rVV10": -2.14, "optB88-vdW": -1.71, "RPBE": -1.65}}, {"step": "Ni(CO)3* → Ni(CO)2* + CO*", "rev-vdW-DF2": [-0.22, 0.37, 9.1, 9.8, 10.3], "r²SCAN+rVV10": [-0.23, 0.46, 8.2, 9.1, 9.7], "optB88-vdW": [-0.18, 0.33, 9.6, 10.2, 10.7], "RPBE": [-0.34, 0.28, 10.2, 10.7, 11.1], "bonds_at_the_saddle": "Ni–C 3.56 Å", "log10_prefactor": 13.1}, {"step": "Ni(CO)2* → Ni(CO)* + CO*", "rev-vdW-DF2": [-0.34, 0.15, 11.5, 11.8, 12.0], "r²SCAN+rVV10": [-0.34, 0.14, 11.5, 11.8, 12.0], "optB88-vdW": [-0.42, 0.08, 12.2, 12.4, 12.5], "RPBE": [-0.48, 0.09, 12.1, 12.3, 12.4], "bonds_at_the_saddle": "Ni–C 2.24 Å", "log10_prefactor": 13.1}, {"step": "Ni(CO)* → Ni* + CO*", "rev-vdW-DF2": [0.04, 0.47, 7.5, 8.4, 9.0], "r²SCAN+rVV10": [0.05, 0.45, 7.8, 8.7, 9.2], "optB88-vdW": [0.04, 0.52, 7.0, 8.0, 8.7], "RPBE": [0.02, 0.52, 7.1, 8.1, 8.7], "bonds_at_the_saddle": "Ni–C 2.55 Å", "log10_prefactor": 12.6}, {"step": "CO* → CO(g)", "times": "4", "rev-vdW-DF2": [1.84, 1.84, -3.3, 0.0, 2.2], "r²SCAN+rVV10": [2.01, 2.01, -5.1, -1.6, 0.9], "optB88-vdW": [1.78, 1.78, -2.7, 0.4, 2.6], "RPBE": [1.5, 1.5, 0.3, 2.9, 4.7], "log10_prefactor": 16.1}, {"step": "Ni* → Ni(s)", "reaction_energy_eV": {"rev-vdW-DF2": -0.06, "r²SCAN+rVV10": -0.2, "optB88-vdW": -0.02, "RPBE": 0.08}}]}]}, "competing_reactions": {"fastest_steps_of_each_reactant_and_ligand": {"Ni(CO)4*": [{"step": "Ni(CO)4* → Ni(CO)3* + CO*", "note": "Its lowest proposed path had no saddle. Any further barrier is the height of a pose on that path over the lowest one.", "rev-vdW-DF2": [-1.9, 0.08, 11.2, 11.3, 11.4], "r²SCAN+rVV10": [-2.14, 0.0, 12.8, 12.6, 12.5], "optB88-vdW": [-1.71, 0.21, 9.9, 10.2, 10.5], "RPBE": [-1.65, 0.41, 7.7, 8.4, 8.9], "log10_prefactor": 12.0}, {"step": "Ni(CO)4* → Ni(CO)4(g)", "rev-vdW-DF2": [2.02, 2.02, -4.0, -0.4, 2.1], "r²SCAN+rVV10": [2.21, 2.21, -6.0, -2.0, 0.7], "optB88-vdW": [2.09, 2.09, -4.6, -0.9, 1.7], "RPBE": [0.99, 0.99, 7.1, 8.7, 9.9], "log10_prefactor": 17.4}], "SiH3CH3*": [{"step": "SiH3CH3* → SiH2CH3* + H*", "rev-vdW-DF2": [-0.46, 0.19, 11.5, 11.9, 12.1], "r²SCAN+rVV10": [-0.55, 0.22, 11.2, 11.6, 11.8], "optB88-vdW": [-0.32, 0.21, 11.3, 11.6, 11.9], "RPBE": [-0.39, 0.17, 11.7, 12.0, 12.2], "bonds_at_the_saddle": "Si–H 2.19 Å", "log10_prefactor": 13.5}, {"step": "SiH3CH3* → SiH3* + CH3*", "rev-vdW-DF2": [-0.04, 0.93, 3.2, 4.8, 6.0], "r²SCAN+rVV10": [-0.16, 0.93, 3.1, 4.8, 6.0], "optB88-vdW": [0.1, 0.99, 2.5, 4.3, 5.5], "RPBE": [0.16, 1.12, 1.2, 3.2, 4.6], "bonds_at_the_saddle": "C–Si 3.36 Å", "log10_prefactor": 13.0}, {"step": "SiH3CH3* → SiH3CH3(g)", "rev-vdW-DF2": [1.8, 1.8, -2.4, 0.9, 3.1], "r²SCAN+rVV10": [2.1, 2.1, -5.6, -1.8, 0.9], "optB88-vdW": [1.67, 1.67, -1.0, 2.0, 4.1], "RPBE": [1.05, 1.05, 5.6, 7.5, 8.7], "log10_prefactor": 16.7}], "CO*": [{"step": "CO* → CO(g)", "values": "as above"}, {"step": "CO* → C* + O*", "rev-vdW-DF2": [1.3, 2.29, -12.4, -8.3, -5.4], "r²SCAN+rVV10": [1.13, 2.31, -12.7, -8.5, -5.5], "optB88-vdW": [1.38, 2.23, -11.8, -7.8, -4.9], "RPBE": [1.65, 2.73, -17.1, -12.2, -8.7], "bonds_at_the_saddle": "C–O 1.96 Å", "log10_prefactor": 11.9}]}, "the_precursor_alone": {"about": "One dose and purge of the precursor on the clean face at 400 °C, in rev-vdW-DF2's simulation.", "gases_given_off_less_taken_up_per_nm2": {"CO(g)": 620000, "Ni(CO)4(g)": -160000}, "left_on_each_nm2": {"Ni*": 3.9}, "one_of_its_routes": "Ni(CO)4(g) → Ni(s) + 4 CO(g)", "steps": [{"step": "Ni(CO)4(g) → Ni(CO)4*", "values": "as above"}, {"step": "Ni(CO)4* → Ni(CO)3* + CO*, with no saddle by assumption", "values": "as above"}, {"step": "Ni(CO)3* → Ni(CO)2* + CO*", "values": "as above"}, {"step": "Ni(CO)2* → Ni(CO)* + CO*", "values": "as above"}, {"step": "Ni(CO)* → Ni* + CO*", "values": "as above"}, {"step": "CO* → CO(g)", "times": "4", "values": "as above"}, {"step": "Ni* → Ni(s)", "values": "as above"}]}, "by_thermodynamics": {"about": "Each reactant's most favourable overall reaction by itself or with the film, whatever its rate, among the calculated solids and this network's gases, by rev-vdW-DF2's free energy at 300 °C.", "Ni(CO)4": {"reaction": "74/7 Ni2Si(s) + Ni(CO)4(g) → 5/7 Ni31Si12(s) + 2 SiO2(s) + 4 C(s)", "electronic energy, and free energy at 200, 300 and 400 °C with each gas at 1 bar, in eV": {"rev-vdW-DF2": [-9.59, -7.83, -7.49, -7.15], "r²SCAN+rVV10": [-10.55, -8.79, -8.45, -8.11], "optB88-vdW": [-10.3, -8.54, -8.2, -7.86], "RPBE": [-7.11, -5.35, -5.01, -4.67]}, "agreement": "The functionals agree on the sign at 300 °C, where they differ by up to 3.44 eV, or 47% of its mean size."}, "SiH3CH3": {"reaction": "SiH3CH3(g) → SiC(s) + 3 H2(g)", "electronic energy, and free energy at 200, 300 and 400 °C with each gas at 1 bar, in eV": {"rev-vdW-DF2": [-0.01, -1.2, -1.38, -1.57], "r²SCAN+rVV10": [0.08, -1.11, -1.29, -1.48], "optB88-vdW": [0.03, -1.17, -1.35, -1.53], "RPBE": [0.6, -0.59, -0.77, -0.96]}, "agreement": "The functionals agree on the sign at 300 °C, where they differ by up to 0.61 eV, or 51% of its mean size."}}, "decomposition_in_the_gas": {"method": "Single points in Gaussian bases in our DFT code, on PBE0-D3(BJ) structures, for the single steps that a search with the learned potential OrbMol-v2 found likeliest. Saddles have transition-state theory's rates, and bonds that break without one a ceiling, from rejoining at every collision. The rates are for 10 Pa of the vapour in 100 Pa of N2, and are forward ones alone, so less is lost where the products rejoin. Surfaces, chains and routes of several steps aren't counted, and can be far faster. Against 5 measured rates of silanes' and aluminium alkyls' eliminations at high pressure, the rates were off by a mean factor of 18.1 in ωB97M-V, 19.8 in PBE0-D3(BJ) and 86.0 in r²SCAN-D4. As free-energy barriers, in ωB97M-V, 8 differences between them of over 0.2 eV (0.68 on average) were 29% off, and 100% had the right sign. So ωB97M-V missed our pass mark (tenfold, with differences under 50% off and 85% right in sign). No transition metal's rate was checked, nor the slowing at low pressure. These rates aren't in the simulation.", "Ni(CO)4": {"fastest_at_400_°C": "Ni(CO)4 → Ni(CO)3 + CO", "doubts": ["Some of these results are doubtful; see the notes after them."], "log10 of a ceiling on the calculated channels' forward rate per second at 200, 300 and 400 °C": {"ωB97M-V": [4.4, 5.4, 6.0], "PBE0-D3(BJ)": [3.4, 4.7, 5.5], "r²SCAN-D4": [1.8, 3.6, 4.7], "ωB97M(2)": [0.3, 2.5, 3.9], "CCSD(T)": [2.6, 4.2, 5.1]}, "notes_on_the_results": {"doubts": ["ωB97M-V's energy of Ni(CO)4 → Ni(CO)3 + CO is 29 kJ/mol below CCSD(T)'s 131 (both electronic), so the main value is unsure."]}}, "SiH3CH3": {"fastest_at_400_°C": "SiH3CH3 → SiHCH3 + H2", "doubts": ["This molecule is one of the check's. At 915 °C and high pressure, ωB97M-V's rate for single molecules is 1.8 times too slow."], "log10 of the calculated channels' forward rate per second at 200, 300 and 400 °C": {"ωB97M-V": [-14.1, -9.2, -5.7], "PBE0-D3(BJ)": [-12.9, -8.2, -4.9], "r²SCAN-D4": [-12.6, -7.9, -4.7], "ωB97M(2)": [-15.1, -10.0, -6.4], "CCSD(T)": [-14.6, -9.5, -6.0]}}}}, "simulated_growth": {"about": "Simulated every 25 °C. Growth is the metal's atoms a nm² in the last cycle, and counts from 0.15. It's unlimited, as in chemical vapour deposition, if it's over 30 or if a dose of the precursor by itself still deposits over a quarter as much after 200 to 1,900 s of it, on the shared steps, which lack any traps or routes that this cycle's add. That deposit may then still be changing, by tenfold or more. What one reactant deposits otherwise is named at about that share, and etching is a net loss of the metal. Such rates assume an endless supply of gas. Self-limited growth needn't be saturated, since the cycle may clear the residues that stop a reactant by itself. A window is where growth is self-limited, the metal's share of the deposit is within 9 at.% of the film's, the precursor doesn't go on depositing with its residues, and no foreign solid is named. One is named only if it's favoured at the end of every dose (in unlimited growth, of the precursor's), among the elements and the incomplete set of compounds, nearly all binary, that were calculated. The face also has to hold over one atom a nm² of each of its foreign elements, even if only in whole ligands, so a solid may be favoured within a window too. Of several, the one that gains most for each of its atoms is named, though another may be more stable. Where the cycles swing, and no solid passes that test in all of them, one that passes it in over half of them is named. All four functionals put every checked deposition from a halide, a carbonyl or RuO4 too far uphill, by about half of its enthalpy's mean size, so a lack of growth, or etching, may be false even where they agree.", "doubt": "Any metal from the precursor by itself grows at this compound face's rates, though it would soon cover the face, so such growth may be false. The precursor's carbon has no sink in the model's main runs, so any that stays shuts the face, and limits the growth by assumption. A lack of deposition by the precursor alone, or a window's upper end, is therefore no sign that it's stable. In the other limit, if its carbon can also become graphite with no barrier, which may be too easy, the precursor alone first goes on depositing at 50 °C in rev-vdW-DF2. Only bare C atoms and chains become graphite, so any other fragments can jam the face, and delay that by over 100 K. Near or below the simulated amounts of Si*, DFT's layers rebuild the face or react, so their saturation is unsure, and a real face may go on reacting.", "rev-vdW-DF2": {"outcomes": {"50 °C": "unlimited growth, off the film's composition", "75 °C": "unlimited growth, off the film's composition, with solid C favoured", "100 °C": "unlimited growth, with solid C favoured", "125 to 650 °C": "unlimited growth, off the film's composition, with solid C favoured"}, "°C": [100, 150, 200, 250, 300, 350, 400], "Ni in a cycle": [1600, 10000, 51000, 150000, 170000, 160000, 160000], "Si in a cycle": [930, 20000, 100000, 290000, 340000, 320000, 310000], "Ni from the precursor alone, with no sink for its carbon": [1600, 10000, 51000, 150000, 170000, 160000, 160000], "Ni from the precursor alone, if its residues can form solids, and its carbon graphite, with no barrier": [1600, 10000, 51000, 150000, 170000, 160000, 160000], "where_the_layer_swings_from_cycle_to_cycle_so_that_the_last_ones'_mean_is_given": "100 °C", "C left in broken ligands by its first dose": [0, 0, 0, 0, 0, 0, 0]}, "r²SCAN+rVV10": {"outcomes": {"50 °C": "unlimited growth, off the film's composition", "75 to 275 °C": "unlimited growth, off the film's composition, with solid C favoured", "300 to 325 °C": "unlimited growth, with solid C favoured", "350 to 650 °C": "unlimited growth, off the film's composition, with solid C favoured"}, "°C": [100, 150, 200, 250, 300, 350, 400], "Ni in a cycle": [680, 4600, 21000, 64000, 130000, 160000, 160000], "Si in a cycle": [2.9, 280, 4500, 15000, 52000, 220000, 310000], "Ni from the precursor alone, with no sink for its carbon": [680, 4600, 22000, 91000, 160000, 160000, 160000], "Ni from the precursor alone, if its residues can form solids, and its carbon graphite, with no barrier": [680, 4600, 22000, 91000, 160000, 160000, 160000], "C left in broken ligands by its first dose": [0, 0, 0, 0, 0, 0, 0]}, "optB88-vdW": {"outcomes": {"50 to 75 °C": "unlimited growth, off the film's composition", "100 to 650 °C": "unlimited growth, off the film's composition, with solid C favoured"}, "°C": [100, 150, 200, 250, 300, 350, 400], "Ni in a cycle": [5700, 34000, 130000, 170000, 170000, 160000, 160000], "Si in a cycle": [1300, 60000, 270000, 350000, 340000, 320000, 310000], "Ni from the precursor alone, with no sink for its carbon": [5700, 35000, 130000, 170000, 170000, 160000, 160000], "Ni from the precursor alone, if its residues can form solids, and its carbon graphite, with no barrier": [5700, 35000, 130000, 170000, 170000, 160000, 160000], "where_the_layer_swings_from_cycle_to_cycle_so_that_the_last_ones'_mean_is_given": "150 °C", "C left in broken ligands by its first dose": [0, 0, 0, 0, 0, 0, 0]}, "RPBE": {"outcomes": {"50 °C": "unlimited growth, off the film's composition, with solid C favoured", "75 °C": "unlimited growth, with solid C favoured", "100 to 150 °C": "unlimited growth, off the film's composition, with solid C favoured; a dose converts or removes nearly all of the main solid within reach, so the amounts may depend on that assumed depth", "175 to 650 °C": "unlimited growth, off the film's composition, with solid C favoured"}, "°C": [100, 150, 200, 250, 300, 350, 400], "Ni in a cycle": [88, 390, 1700, 7100, 20000, 42000, 81000], "Si in a cycle": [130, 790, 3400, 9800, 22000, 45000, 83000], "Ni from the precursor alone, with no sink for its carbon": [59, 320, 1700, 7500, 28000, 84000, 140000], "Ni from the precursor alone, if its residues can form solids, and its carbon graphite, with no barrier": [59, 320, 1700, 7500, 28000, 84000, 140000], "C left in broken ligands by its first dose": [0, 0, 0, 0, 0, 0, 0]}, "rev-vdW-DF2, if every adsorbate crowds every other": {"50 to 75 °C": "unlimited growth, off the film's composition", "100 to 300 °C": "unlimited growth, off the film's composition, with solid C favoured", "325 to 350 °C": "unlimited growth, with solid C favoured", "375 to 425 °C": "unlimited growth, off the film's composition, with solid C favoured", "450 °C": "the equations couldn't be integrated", "475 to 575 °C": "unlimited growth, off the film's composition, with solid C favoured", "600 to 650 °C": "unlimited growth, off the film's composition"}}, "one_simulated_cycle": {"about": "Cycle 8 of rev-vdW-DF2's simulation at 50 °C, on each nm². Only the largest amounts are given.", "doses": [{"dose": "Ni(CO)4", "gases_given_off_less_taken_up": {"CO(g)": 730, "Ni(CO)4(g)": -180, "C2H4(g)": 0.0061}, "left_after_its_purge": {"SiCH3*": 6.4, "Ni(CO)3*": 2.8, "Ni*": 2.0, "CO*": 0.74, "Ni(CO)*": 0.19}, "change_in_solids": {"Ni(s)": 180}}, {"dose": "SiH3CH3", "gases_given_off_less_taken_up": {"H2(g)": 4.1, "SiH3CH3(g)": -4.0, "CH4(g)": 4.0, "CO(g)": 0.19, "C2H4(g)": 0.021}, "left_after_its_purge": {"SiCH3*": 6.4, "Ni(CO)3*": 2.6, "Ni*": 2.0, "CO*": 0.92, "Ni(CO)*": 0.36}, "change_in_solids": {"Ni(s)": -8.4, "Ni2Si(s)": 3.4, "Ni3Si(s)": 0.074, "Ni31Si12(s)": 0.046}}]}, "simulated_window_up_to_400_°C": {"rev-vdW-DF2": "none", "r²SCAN+rVV10": "none", "optB88-vdW": "none", "RPBE": "none", "agreement": "No functional has one.", "rev-vdW-DF2, if every adsorbate crowds every other": "none"}}